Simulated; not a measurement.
{"formula": "RbLaCr2O8", "space_group": "P4/nnc", "property": "spin–orbit splittings at the band edges", "method": {"name": "r²SCAN with spin–orbit coupling", "program": "dft", "known_error": "In our tests on 11 semiconductors with no atom heavier than tellurium, r²SCAN's split-off energies were typically 5% under the measured ones (in Carrier and Wei, arXiv:cond-mat/0403409), while its gaps are usually too narrow, and its spin splittings have had only one test against measurement (Sakano et al., arXiv:1205.3005)."}, "notes": ["The bands, and so the gap, were made self-consistent with spin–orbit coupling, with no atom moved.", "The crystal has an inversion, which with time reversal keeps every level twofold, so no band's spins are split.", "The remaining notes are on the crystal's structure and ground state.", "In a chromate or an alkali metal's vanadate, the gap in r²SCAN can be too wide, as four were by 15 to 23% in our tests."], "values": {"r²SCAN_gap_without_the_coupling_eV": 2.74, "r²SCAN_gap_with_the_coupling_eV": 2.74, "valence_top_at": "Γ", "conduction_bottom_at": "Γ", "valence_spin_splitting_meV": 0, "valence_spin_splitting_coefficient_α_eV_Å": 0, "conduction_spin_splitting_meV": 0, "conduction_spin_splitting_coefficient_α_eV_Å": 0}, "structure": {"origin_choice": 2, "cell": {"a": 6.358, "c": 9.236}, "sites": [["Rb", "2a", 0.25, 0.25, 0.25], ["La", "2b", 0.25, 0.25, 0.75], ["Cr", "4d", 0.25, 0.75, 0], ["O", "16k", 0.0649, 0.6514, 0.1034]], "relaxed_in": "r²SCAN", "starting_structure": "a guess, made by putting other elements into another crystal's structure, and relaxing or resizing it with learned potentials"}, "ground_state": {"method": "r²SCAN", "program": "dft", "energy_above_hull_meV_per_atom": 0, "magnetic_order": "none"}, "notes_on_the_results": {"notes": ["Without the coupling, neither edge is a threefold level that lies clear of the other bands, so no split-off energy is given."]}, "run_times": {"this_property": ["r²SCAN+SOC single point with band energies (24 atoms, 36 k-points, with a search for the band edges over many further k-points): 13 s on 16 vCPUs (Intel Xeon)."]}}